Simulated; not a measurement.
{"formula": "C11H11NO3S2", "space_group": "P-1", "property": "spin–orbit splittings at the band edges", "method": {"name": "r²SCAN with spin–orbit coupling", "program": "dft", "known_error": "In our tests on 11 semiconductors with no atom heavier than tellurium, r²SCAN's split-off energies were typically 5% under the measured ones (in Carrier and Wei, arXiv:cond-mat/0403409), while its gaps are usually too narrow, and its spin splittings have had only one test against measurement (Sakano et al., arXiv:1205.3005)."}, "notes": ["The bands, and so the gap, were made self-consistent with spin–orbit coupling, with no atom moved.", "The crystal has an inversion, which with time reversal keeps every level twofold, so no band's spins are split.", "Coordinates of k are in the reciprocal axes of the conventional cell."], "caution": "The crystal's structure or ground state is in some doubt; see the notes after the results.", "values": {"r²SCAN_gap_without_the_coupling_eV": 1.84, "r²SCAN_gap_with_the_coupling_eV": 1.84, "valence_top_at": "near k = (−0.04, 0.25, 0.21)", "conduction_bottom_at": "near k = (0.21, 0.46, 0.5)", "valence_spin_splitting_meV": 0, "valence_spin_splitting_coefficient_α_eV_Å": 0, "conduction_spin_splitting_meV": 0, "conduction_spin_splitting_coefficient_α_eV_Å": 0}, "structure": {"cell": {"a": 7.567, "b": 8.481, "c": 9.393, "alpha": 74.31, "beta": 84.95, "gamma": 77.49}, "sites": [["C", "2i", 0.0064, 0.0223, 0.2318], ["C", "2i", -0.0048, 0.5207, 0.1904], ["C", "2i", 0.022, 0.8624, 0.2039], ["C", "2i", 0.1623, 0.9102, 0.6902], ["C", "2i", 0.1462, 0.8183, 0.5905], ["C", "2i", 0.1797, 0.7804, 0.1492], ["C", "2i", 0.3333, 0.9317, 0.7169], ["C", "2i", 0.2981, 0.7481, 0.5191], ["C", "2i", 0.4679, 0.2869, 0.9597], ["C", "2i", 0.4879, 0.8556, 0.6517], ["C", "2i", 0.467, 0.765, 0.5533], ["H", "2i", 0.039, 0.4748, 0.6955], ["H", "2i", 0.0155, 0.3918, 0.1827], ["H", "2i", 0.1106, 0.3997, 0.8831], ["H", "2i", 0.0896, 0.2016, 0.7623], ["H", "2i", 0.0131, 0.8035, 0.5693], ["H", "2i", 0.3467, 1.0039, 0.7932], ["H", "2i", 0.3535, 0.2269, 1.0034], ["H", "2i", 0.2877, 0.6796, 0.4396], ["H", "2i", 0.3785, 0.1325, 0.3248], ["H", "2i", 0.4264, 0.3953, 0.8676], ["H", "2i", 0.5186, 0.3232, 1.0486], ["O", "2i", 0.1278, 0.1055, 0.1996], ["O", "2i", 0.2231, 0.3124, 0.4782], ["O", "2i", 0.3945, 0.3729, 0.6199], ["N", "2i", 0.3729, 0.3121, 0.5194], ["S", "2i", 0.2089, 0.5785, 0.1313], ["S", "2i", 0.3676, 0.873, 0.0998]], "relaxed_in": "r²SCAN+rVV10", "starting_structure": "a measured one from the Crystallography Open Database"}, "ground_state": {"method": "r²SCAN+rVV10", "program": "dft", "energy_above_hull_meV_per_atom": 328, "magnetic_order": "none"}, "notes_on_the_results": {"notes": ["Without the coupling, neither edge is a threefold level that lies clear of the other bands, so no split-off energy is given.", "The remaining notes are on the crystal's structure and ground state.", "The crystal's relaxation moved far from the starting structure.", "Its volume ends 5% smaller than in the measured structure from which it began. The calculation leaves out thermal and zero-point expansion.", "In our tests on crystals of molecules, so narrow a gap in r²SCAN+rVV10 was typically 25 to 40% narrower than HSE06's, which may itself be too narrow."]}, "run_times": {"this_property": ["r²SCAN single point, 2 runs (56 atoms): 5 s (18 k-points) and 11 s (75 k-points) on 16 vCPUs (AMD EPYC).", "r²SCAN single point with band energies, 3 runs (56 atoms, 18 k-points): from 7 s (bands at 15 k-points) to 33 s (bands at 54 k-points) on 16 vCPUs, summing to 55 s.", "r²SCAN+SOC single point with band energies (56 atoms, 18 k-points, with a search for the band edges over many further k-points): 19 s on 16 vCPUs (AMD EPYC).", "Together these used 24 vCPU-minutes."]}}